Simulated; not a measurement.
{"formula": "PtGe2Te2Se2", "space_group": "C2/m", "property": "Seebeck coefficient against doping and temperature", "of": {"carriers": "holes"}, "method": {"name": "Boltzmann equation at a constant relaxation time, on r²SCAN's bands with spin–orbit coupling and without rVV10", "program": "The DFT code and BoltzTraP2 26.3.1", "known_error": "In our tests on six undoped semimetals at 300 K, it had the wrong sign in four, and missed the measured coefficients by 9 to 177 μV/K. In later tests with the DFT code on ScAs and WSi₂, whose bands overlap by over 1 eV, it had the right signs, and missed their small coefficients by up to 7 μV/K. In our tests on 18 doped crystals with gaps under 1 eV in r²SCAN, it missed 76 measured coefficients by 24 μV/K in the median, and nine in ten by under 100."}, "notes": ["BoltzTraP2 interpolated the bands from 544 k-points that symmetry leaves distinct, and misses further points near the edges by about 1 meV.", "The undoped values hang on the gap, and the coefficient above all on the assumption that electrons and holes have the same relaxation time.", "Each mass is that of one parabolic band with as many holes and the same conductivity or Seebeck coefficient. Those are of the holes alone, and count the undoped crystal's own among them.", "The values without an axis are for grains of all orientations side by side. In so low a symmetry the axes are the conductivity's principal ones, which are found anew at each doping and temperature.", "While one sign of carrier conducts, the coefficient depends on how the relaxation time changes with energy, and not on its length. The second set of values has scattering in proportion to the density of states, which in doped crystals missed measurements by more, nearly always falling short, and sometimes had the wrong sign.", "The highest power factor is sought among the dopings of 10¹⁷ to 10²¹ per cm³ that give the coefficient the carriers' own sign, and leave the Fermi level within 0.5 eV of the gap.", "Doping only moves the Fermi level in the static crystal's bands, which is crude at 10²¹ per cm³. Phonon drag and polarons are left out, and whether the crystal can be so doped or so heated isn't calculated.", "The remaining notes are on the crystal's structure and ground state.", "Without spin–orbit coupling, a narrow gap in r²SCAN+rVV10 of a compound of Sb, Te, Hg or Tl can be too wide as well as too narrow."], "caution": "Some of these results are doubtful; see the notes after them.", "structure": {"cell": {"a": 11.452, "b": 3.821, "c": 9.067, "beta": 116.64}, "sites": [["Pt", "2a", 0, 0, 0], ["Ge", "4i", 0.2392, 0, 0.1893], ["Te", "4i", 0.4727, 0, 0.187], ["Se", "4i", 0.1878, 0, 0.6204]], "relaxed_in": "r²SCAN+rVV10", "starting_structure": "a calculated one from the Alexandria database"}, "values": {"net_doping_per_cm3": [1e+18, 1e+19, 1e+20, 1e+21], "seebeck_coefficient_microvolt_per_K": {"300 K": [209, 291, 134, 35], "600 K": [-24, 133, 206, 68], "900 K": [-21, 13, 186, 97]}, "seebeck_coefficient_with_scattering_by_density_of_states_microvolt_per_K": {"300 K": [-233, 140, 68, 3], "600 K": [-118, -120, 78, 22], "900 K": [-71, -71, -9, 39]}, "seebeck_coefficient_by_axis_microvolt_per_K": {"best conducting": {"300 K": [200, 280, 119, 40], "600 K": [-30, 116, 182, 78], "900 K": [-34, -3, 159, 109]}, "second": {"300 K": [228, 300, 139, 26], "600 K": [1, 158, 215, 53], "900 K": [3, 40, 205, 79]}, "third": {"300 K": [207, 311, 172, 37], "600 K": [-47, 135, 240, 72], "900 K": [-30, 9, 207, 102]}}, "conductivity_over_relaxation_time_1e18_per_ohm_m_s": {"300 K": [0.12, 0.7, 6.7, 45], "600 K": [1.2, 1.2, 6.0, 43], "900 K": [3.9, 3.9, 6.3, 40]}, "conductivity_over_relaxation_time_by_axis_1e18_per_ohm_m_s": {"best conducting": {"300 K": [0.19, 1.1, 10, 49], "600 K": [1.7, 1.8, 8.2, 47], "900 K": [5.1, 5.1, 7.9, 45]}, "second": {"300 K": [0.1, 0.63, 6.4, 46], "600 K": [1.0, 1.2, 5.9, 44], "900 K": [3.6, 3.7, 6.3, 40]}, "third": {"300 K": [0.054, 0.32, 3.4, 40], "600 K": [0.73, 0.77, 3.9, 38], "900 K": [2.8, 2.8, 4.6, 35]}}, "undoped_seebeck_coefficient_microvolt_per_K": {"300 K": -103, "600 K": -43, "900 K": -25}, "undoped_seebeck_coefficient_with_scattering_by_density_of_states_microvolt_per_K": {"300 K": -216, "600 K": -116, "900 K": -71}, "undoped_seebeck_coefficient_by_axis_microvolt_per_K": {"best conducting": {"300 K": -102, "600 K": -48, "900 K": -38}, "second": {"300 K": -94, "600 K": -19, "900 K": -1}, "third": {"300 K": -122, "600 K": -68, "900 K": -34}}, "undoped_conductivity_over_relaxation_time_1e18_per_ohm_m_s": {"300 K": 0.12, "600 K": 1.2, "900 K": 3.9}, "undoped_conductivity_over_relaxation_time_by_axis_1e18_per_ohm_m_s": {"best conducting": {"300 K": 0.2, "600 K": 1.7, "900 K": 5.1}, "second": {"300 K": 0.1, "600 K": 1.0, "900 K": 3.6}, "third": {"300 K": 0.057, "600 K": 0.74, "900 K": 2.9}}, "undoped_carriers_of_each_sign_per_cm3": {"300 K": 4.1e+17, "600 K": 7.1e+18, "900 K": 3.3e+19}, "fermi_level_below_the_valence_band_top_eV": {"300 K": [-0.07, -0.01, 0.07, 0.28], "600 K": [-0.11, -0.08, 0.04, 0.27], "900 K": [-0.12, -0.1, -0.01, 0.25]}, "conductivity_mass_in_electron_masses": {"300 K": [0.41, 0.41, 0.42, 0.62], "600 K": [0.46, 0.46, 0.48, 0.66], "900 K": [0.53, 0.53, 0.54, 0.71]}, "seebeck_mass_in_electron_masses": {"300 K": [0.97, 0.99, 1.1, 1.2], "600 K": [1.1, 1.1, 1.1, 1.2], "900 K": [1.2, 1.2, 1.2, 1.2]}, "highest_power_factor_over_relaxation_time_1e10_W_per_m_K2_s": {"300 K": 12, "600 K": 29, "900 K": 44}, "doping_at_that_power_factor_per_cm3": {"300 K": 1e+20, "600 K": 2e+20, "900 K": 5e+20}, "seebeck_coefficient_at_that_power_factor_microvolt_per_K": {"300 K": 115, "600 K": 147, "900 K": 142}, "gap_of_these_bands_eV": 0.12}, "ground_state": {"method": "r²SCAN+rVV10", "program": "dft", "energy_above_hull_meV_per_atom": 61, "magnetic_order": "none"}, "notes_on_the_results": {"notes": ["The undoped crystal's own electrons and holes change the coefficient by 10 μV/K or more up to 10¹⁸ per cm³ at 300 K, up to 10¹⁹ at 600 K and up to 10²⁰ at 900 K, and the second set's often at heavier doping and lower temperature too. Those values, of which some even have their sign reversed, hang on the gap, and on giving electrons and holes the same relaxation time. r²SCAN usually makes a gap too narrow. HSE06 gives these bands a gap of 0.40 eV.", "The bands have a gap of 0.12 eV, against a gap of 0.15 eV without spin–orbit coupling. A narrow gap or an overlap can change much with the method, and these results with it.", "Within 0.3 eV of their top, the valence bands have maxima at a point near k = (0.57, 0, −0.68) (2 valleys), at Γ (one valley, 0.07 eV lower), at a point near k = (0.99, 0.06, 0.01) (2 valleys, 0.10 eV lower) and at a point near k = (0.7, 0, 0.25) (2 valleys, 0.27 eV lower). Here k is in the reciprocal axes of the conventional cell. Valleys with a barrier of under 15 meV between them count as one."]}, "run_times": {"this_property": ["r²SCAN single point, 2 runs (7 atoms): 11 s (60 k-points) and 18 s (240 k-points) on 4 vCPUs (AMD EPYC).", "r²SCAN single point with band energies (7 atoms, 135 k-points, bands at 232 k-points): 12 s on 16 vCPUs (AMD EPYC).", "r²SCAN single point with band energies, 3 runs (7 atoms, 135 k-points): from 12 s (bands at 10 k-points) to 13 s (bands at 25 k-points) on 4 vCPUs (AMD EPYC), summing to 38 s.", "r²SCAN+SOC single point with band energies, 4 runs (7 atoms, 108 k-points): from 12 s (bands at 25 k-points) to 52 s (bands at 223 k-points) on 16 vCPUs (Intel Xeon), summing to 2.2 min.", "BoltzTraP2, band interpolation and Boltzmann transport (7 atoms, 5 bands, 544 irreducible k-points): 28 s on 4 vCPUs (Intel Xeon).", "BoltzTraP2, band interpolation and search for valleys (7 atoms, 5 bands, 544 irreducible k-points): 24 s on 4 vCPUs (Intel Xeon).", "Together these used 47 vCPU-minutes."]}}